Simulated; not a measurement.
{"formula": "SrCl2", "space_group": "Fm-3m", "property": "lattice thermal conductivity", "of": {"temperature_K": 300}, "method": {"name": "the phonons' Boltzmann equation with three-phonon, four-phonon and isotope scattering, and wave-like tunnelling between branches, on forces from r²SCAN+rVV10", "program": "The DFT code, phono3py 4.13 and FourPhonon 1.3, with our own scripts for the force constants", "known_error": "In our test of r²SCAN near 300 K on 7 crystals with such strongly damped phonons, it was typically a factor of 1.4 from the measured value, and mostly too low."}, "notes": ["The conductivity is a mean over directions, for the perfect lattice as it is at 0 K, whether or not that survives to this temperature.", "The force constants were fitted to the forces in 70 randomly displaced supercells, with Born charges found by perturbation theory with r²SCAN.", "The strongest bonds set the cubic forces' share, which says little of a loosely held atom.", "The carriers' medians are weighted by the heat that each mode carries, and that of the free path needn't be the product of the other two. These medians follow whichever modes still carry the heat, so more scattering can raise them.", "Branches are counted from the lowest at each wavevector.", "The phonons' mesh has 4,913 wavevectors, and a listed mode's share of the heat is that of all its equivalent wavevectors together. The modes nearest Γ also stand for the longer waves that the mesh misses, so their shares, and those of the lowest frequencies, depend on the mesh.", "Tunnelling between branches is in the conductivity, and is left out of the shares of the heat and of the medians.", "Wavevectors q are in the reciprocal axes of the conventional cell.", "The remaining notes are on the crystal's structure and ground state.", "A real form can lie above another if it is made at high pressure or temperature. DFT can also misrank two forms, as r²SCAN puts rutile above anatase, and hcp Co above bcc.", "The gap of a halide in r²SCAN+rVV10 is typically 25 to 35% too narrow, by our tests."], "caution": "Some of these results are doubtful; see the notes after them.", "values": {"conductivity_W_per_m_K": 3.4, "isotopically_pure_conductivity_W_per_m_K": 3.4, "conductivity_in_100_nm_grains_W_per_m_K": 2.7, "frequency_below_which_heat_is_carried_in_100_nm_grains_cm-1": {"50%": 82, "90%": 161}, "percent_of_heat_by_the_lowest_three_branches_in_100_nm_grains": 67, "lattice_thermal_diffusivity_mm2_per_s": 2.4, "isochoric_heat_capacity_MJ_per_m3_K": 1.42, "heat_carriers": {"median_free_path_nm": 8.5, "median_speed_km_per_s": 2.6, "median_lifetime_ps": 3.1, "percent_of_heat_capacity_that_carries_half_the_heat": 3.8}, "frequency_below_which_heat_is_carried_cm-1": {"50%": 68, "90%": 156}, "percent_of_heat_by_frequency_cm-1": {"0 to 20": 12, "20 to 40": 19, "40 to 60": 17, "60 to 80": 11, "80 to 100": 9, "100 to 120": 8, "120 to 140": 8, "140 to 160": 10, "160 to 180": 6, "over 180": 3}, "percent_of_heat_by_branch": {"1": 17, "2": 25, "3": 32, "4": 4, "5": 7, "6": 9, "7 to 9": 6}, "modes_that_carry_the_most_heat": [{"branch": 3, "at": "q = (2/17, 0, 0)", "equivalent_wavevectors": 6, "frequency_cm-1": 28, "speed_km_per_s": 4.8, "lifetime_ps": 44, "percent_of_heat": 3.4}, {"branch": 3, "at": "q = (3/17, 1/17, 1/17)", "equivalent_wavevectors": 24, "frequency_cm-1": 43, "speed_km_per_s": 4.6, "lifetime_ps": 16, "percent_of_heat": 3.3}, {"branch": 2, "at": "q = (1/17, 1/17, 1/17)", "equivalent_wavevectors": 8, "frequency_cm-1": 13, "speed_km_per_s": 2.6, "lifetime_ps": 96, "percent_of_heat": 3.0}, {"branch": 1, "at": "q = (1/17, 1/17, 1/17)", "equivalent_wavevectors": 8, "frequency_cm-1": 13, "speed_km_per_s": 2.6, "lifetime_ps": 96, "percent_of_heat": 3.0}, {"branch": 3, "at": "q = (1/17, 1/17, 1/17)", "equivalent_wavevectors": 8, "frequency_cm-1": 20, "speed_km_per_s": 4.1, "lifetime_ps": 38, "percent_of_heat": 2.9}, {"branch": 2, "at": "q = (2/17, 2/17, 0)", "equivalent_wavevectors": 12, "frequency_cm-1": 23, "speed_km_per_s": 2.8, "lifetime_ps": 53, "percent_of_heat": 2.3}, {"branch": 3, "at": "q = (2/17, 2/17, 0)", "equivalent_wavevectors": 12, "frequency_cm-1": 34, "speed_km_per_s": 4.2, "lifetime_ps": 17, "percent_of_heat": 1.7}, {"branch": 2, "at": "q = (3/17, 1/17, 1/17)", "equivalent_wavevectors": 24, "frequency_cm-1": 21, "speed_km_per_s": 2.7, "lifetime_ps": 20, "percent_of_heat": 1.5}], "heat_capacity_weighted_anharmonic_linewidth_percent_of_frequency": 4.2, "cubic_forces_at_classical_thermal_displacements_percent_of_harmonic": 23, "four_phonon_percent_of_heat_carrying_phonons_scattering": 11, "tunnelling_percent_of_conductivity": 7}, "measured": ["The measured thermal conductivity of the lattice is 2.3 W/(m K), at 300 K (quoted by Plata et al., arXiv:1611.05481, 2016).", "Defects scatter too, so a real sample's value tends to lie below a perfect crystal's.", "Measured: thermal conductivity 2.11 W/(m K) (ceramic, 300 K, hot-pressed, impure, corrected for 3 vol% TiO2 opacifier).", "Measured: thermal conductivity 2.3 W/(m K) (300 K)."], "structure": {"cell": {"a": 6.951}, "sites": [["Sr", "4a", 0, 0, 0], ["Cl", "8c", 0.25, 0.25, 0.25]], "relaxed_in": "r²SCAN+rVV10", "starting_structure": "a measured one from the Crystallography Open Database"}, "ground_state": {"method": "r²SCAN+rVV10", "program": "dft", "energy_above_hull_meV_per_atom": 9, "magnetic_order": "none"}, "notes_on_the_results": {"notes": ["The conductivity would be 13% higher without four-phonon scattering, and 2% lower in the relaxation-time approximation.", "Our own correction for the longest sound waves, which phono3py's mesh samples poorly, gives 7% of the conductivity.", "The grains' walls are taken to scatter every phonon. The conductivity in grains includes 0.22 W/(m K) of tunnelling, which was calculated again with the walls' scattering added to the modes' widths.", "Tunnelling isn't calculated again for the mean values without four-phonon scattering and with one isotope of each element, but is held at 0.24 W/(m K).", "By the fitted force constants, the lowest optical mode at Γ is 147 cm⁻¹, with 55% of its kinetic energy on Cl and 45% on Sr; and the lowest mode of the waves that double the cell, at L, is 69 cm⁻¹, moving the atoms mostly across the wavevector, with 80% of its kinetic energy on Sr and 20% on Cl. A mode can be low because its atoms are heavy, so these shares needn't show which atom is held most loosely.", "At 300 K its phonons are strongly damped. Heat then also shifts their frequencies, which is left out, and can change the value by a third or more.", "A separate calculation of its harmonic spectrum, by frozen waves, found no imaginary mode at its own wavevectors.", "The remaining notes are on the crystal's structure and ground state.", "The crystal lies 9 meV per atom above another structure of this formula, one built by analogy with a form of EuCl₂, in space group Pnma."]}, "run_times": {"this_property": ["Drawing of randomly displaced supercells: 1 s on 4 vCPUs (AMD EPYC).", "r²SCAN+rVV10 single point, 60 runs: from 7 s (18 atoms, 2×2×2 k-mesh) to 18 s (30 atoms, 6 k-points) on 4 vCPUs (AMD EPYC), summing to 12 min.", "r²SCAN+rVV10 single point, 14 runs: from 7 s to 11 s (both of those: 30 atoms, 2×2×2 k-mesh) on 16 vCPUs (AMD EPYC), summing to 1.9 min.", "r²SCAN DFPT permittivity and Born charges with their ground state (3 atoms, 5×5×5 k-mesh, further k-points of its own for the field's response): 10 s on 4 vCPUs (AMD EPYC).", "phono3py and FourPhonon, phonon Boltzmann transport with three-phonon scattering and randomly sampled four-phonon processes, after a fit of force constants to given forces (3 atoms, 4,913 three-phonon q-points): 1.9 min on 16 vCPUs (AMD EPYC).", "Together these used 1.8 vCPU-hours."]}}